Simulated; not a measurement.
{"formula": "GdCuAs2", "space_group": "P4/nmm", "property": "magnetic ground state among collinear orders", "method": {"name": "r²SCAN", "program": "dft", "known_error": "On compounds whose moments are Gd's in our tests, it told rightly whether a magnet has a net moment or is an antiferromagnet in 74 of 88, and gave a net moment to 14 of the 68 antiferromagnets. Its competing phases and elements may have used one too. Put on one zero, their energies agreed within 0.13 meV per atom in nine of ten, but about one magnetic run in fifty ended in another state."}, "notes": ["The moments are spins alone, and a site's is that within a sphere whose radius is about 0.4 of its atom's shortest bond.", "A label such as As2 counts that element's sites, in the structure's order.", "r²SCAN can choose the wrong magnetic order in a metal."], "caution": "Some of these results are doubtful; see the notes after them.", "structure": {"origin_choice": 2, "cell": {"a": 3.904, "c": 9.984}, "sites": [["Gd", "2c", 0.25, 0.25, 0.2632], ["Cu", "2a", 0.75, 0.25, 0], ["As", "2b", 0.75, 0.25, 0.5], ["As", "2c", 0.25, 0.25, 0.8455]], "relaxed_in": "r²SCAN", "starting_structure": "a calculated one from the Materials Project"}, "values": {"magnetic_order": "antiferromagnetic", "kind_of_order_is_decided_in_this_method": true, "net_moment_μB_per_formula_unit": 0.0, "site_moments_μB": {"Gd": [7.04, -7.04], "As2": [0.04, -0.04]}, "list_of_orders": [{"order": "the ground state's order (spins opposed in none of the Gd–Gd pairs at 3.91 Å, all at 5.47 Å and none at 5.93 Å)", "energy_meV_per_magnetic_atom": -4.2}, {"order": "spins opposed in half of the Gd–Gd pairs at 3.91 Å, half at 5.47 Å and half at 5.93 Å", "energy_meV_per_magnetic_atom": -1.6}, {"order": "spins opposed in none of the Gd–Gd pairs at 3.91 Å, all at 5.47 Å and all at 5.93 Å", "energy_meV_per_magnetic_atom": -1.1}, {"order": "parallel spins", "energy_meV_per_magnetic_atom": 0}, {"order": "spins opposed in all of the Gd–Gd pairs at 3.91 Å, half at 5.47 Å and half at 5.93 Å", "energy_meV_per_magnetic_atom": 0.4}]}, "measured": ["The measured magnetic order of its Gd atoms is antiferromagnetic, with k = (1/3, 0, 1/2), by resonant x-ray scattering, on a single crystal, at low temperature (quoted by Kim et al., arXiv:2608.19465, 2026).", "A real order can be non-collinear, or repeat over a longer distance than any of the few arrangements that are calculated."], "ground_state": {"method": "r²SCAN", "program": "dft", "energy_above_hull_meV_per_atom": 0}, "notes_on_the_results": {"notes": ["By their coarse meshes of k-points, the list's energies can be several meV off.", "Spins are parallel out to 3.90 Å, and opposed in all of the Gd–Gd pairs at 5.48 Å and in none at 5.52 Å. The spins form (001) layers 4.7 to 5.3 Å apart, two up and two down.", "This is the lowest state found from six collinear starts. The list's distances and energies, per Gd, are from rougher runs with fewer k-points, on the structure relaxed from parallel spins. With the two compared states relaxed and with the full k-points, this state lies 4.1 meV per Gd below parallel spins. The list leaves out further states, from +1.0 up."]}}